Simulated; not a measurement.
{"material": "amorphous Si₆₄Mg₃₆ oxynitride with 29% N", "nominal_atomic_percent": {"Mg": 14.8, "N": 17.08, "O": 41.81, "Si": 26.31}, "how_its_cells_were_made": "The learned potential PET-MAD-S 1.6 cooled 6 melts of about 98 atoms (starting temperature 3800 to 4200 K) at 83 to 93 K/ps, with its pressure corrected to DFT's, to 45% of their starting temperature, and then to 300 K in a few ps. VASP, in r²SCAN+rVV10 without spin, then relaxed each glass's atoms and volume at 0 K. Springs kept the hot anions from pairing. So fast a quench leaves more disorder than a real glass has, and the composition may really crystallise or unmix.", "cell": "Number 2 of 6. One cell's values scatter about the glass's.", "atoms_in_the_cell": {"Mg": 15, "N": 18, "O": 42, "Si": 27}, "structure": {"method": "A learned potential's quench, last relaxed in r²SCAN+rVV10 by our DFT code.", "cubic_cell_side_angstrom": 10.745, "positions_angstrom": {"Mg": [[6.84, 6.4, 10.24], [7.79, 3.66, 5.36], [2.49, 1.45, 7.28], [1.77, 6.06, 8.84], [9.77, 4.88, 10.03], [2.26, 0.7, 10.64], [5.65, 6.13, 5.16], [3.08, 8.7, 0.3], [9.45, 6.08, 4.05], [5.26, 10.44, 0.64], [4.2, 8.94, 3.5], [0.21, 6.68, 6.49], [5.42, 0.68, 5.58], [6.53, 5.08, 2.07], [9.03, 1.94, 8.44]], "N": [[6.75, 2.1, 4.42], [6.14, 9.57, 8.7], [8.21, 8.13, 9.86], [0.32, 4.96, 1.13], [2.66, 4.46, 4.59], [2.84, 2.25, 9.06], [9.57, 2.73, 1.8], [2.49, 6.75, 0.34], [7.25, 10.57, 0.32], [7.74, 0.44, 2.87], [10.61, 0.86, 7.41], [9.6, 1.4, 4.69], [4.36, 8.71, 7.26], [3.25, 4.58, 9.82], [7.23, 10.47, 5.67], [0.83, 2.88, 3.15], [1.59, 1.87, 5.57], [7.1, 7.64, 6.81]], "O": [[6.38, 4.76, 6.33], [4.18, 0.1, 4.1], [7.84, 2.93, 7.28], [4.33, 0.65, 7.27], [5.25, 4.83, 3.62], [1.27, 9.41, 3.04], [2.85, 0.78, 1.69], [9.25, 4.05, 4.12], [0.28, 7.43, 4.69], [9.0, 5.79, 5.96], [7.72, 5.32, 8.43], [3.76, 10.25, 9.72], [4.38, 9.08, 1.62], [1.37, 9.69, 0.42], [3.8, 6.36, 6.11], [0.17, 7.62, 1.7], [9.33, 9.16, 6.73], [8.8, 3.01, 10.04], [7.6, 6.21, 3.26], [5.28, 1.3, 2.03], [0.66, 4.25, 9.14], [7.49, 8.58, 2.08], [5.72, 7.82, 4.08], [3.53, 2.55, 3.52], [8.59, 10.72, 8.76], [8.05, 5.0, 0.59], [3.7, 3.87, 7.09], [9.64, 6.87, 8.0], [0.64, 10.07, 5.41], [5.51, 6.8, 8.89], [1.28, 2.57, 0.37], [3.31, 4.57, 1.83], [5.63, 3.52, 8.74], [8.34, 8.29, 4.51], [0.04, 6.77, 10.06], [5.28, 5.81, 0.7], [1.47, 5.25, 6.9], [10.64, 9.15, 8.91], [6.98, 3.04, 1.7], [9.74, 9.95, 1.6], [1.82, 7.65, 7.45], [2.7, 8.47, 5.02]], "Si": [[5.82, 8.03, 7.95], [9.89, 2.7, 3.52], [3.8, 4.27, 3.33], [6.69, 1.76, 2.74], [7.21, 7.78, 3.43], [0.87, 6.47, 0.8], [3.99, 3.51, 8.68], [0.44, 9.24, 1.64], [6.8, 4.07, 7.74], [4.57, 10.14, 8.28], [2.86, 4.96, 6.19], [0.43, 3.37, 1.56], [3.11, 7.86, 6.53], [0.2, 0.89, 5.72], [9.76, 7.86, 9.34], [8.35, 3.37, 0.8], [7.55, 9.72, 9.66], [1.98, 2.87, 4.34], [9.89, 10.17, 7.88], [1.11, 8.81, 4.53], [8.11, 10.06, 1.66], [7.92, 8.97, 5.94], [8.24, 6.39, 7.23], [7.95, 0.78, 4.56], [3.69, 5.52, 0.49], [1.85, 3.44, 9.82], [3.87, 1.03, 2.82]]}}, "density": {"method": "The volume that VASP's r²SCAN+rVV10 gave after the learned potential's quench.", "known_error": "It was 4% from the measured density (root mean square) in 45 oxide glasses and dense films.", "g_per_cm3": 2.74}, "thermal_conductivity": {"method": "Calculated by the harmonic theory of Allen and Feldman, in r²SCAN+rVV10 without spin, by our plane-wave PAW DFT code. That relaxed the cell's atoms again at its volume, to 0.003 eV/Å, and found its force constants by perturbation theory, at 500 eV and Γ. They were interpolated to 4×4×4 wavevectors, with the long-ranged forces of the Born charges. A mode's diffusivity sums its couplings to the others by the heat flux, and we gave that sum's delta function a Gaussian's standard deviation of 1.5 meV, which is four spacings of the lower half of the modes. The modes have Bose–Einstein statistics, and the structure is frozen at every temperature. Anharmonicity, the long free paths of sound waves, any electrons' heat and a film's interfaces are left out.", "known_error": "It usually reads low, and it failed its check on films. For about 55 bulk oxide glasses at room temperature, it gave a median 0.8 of the measured value, and 0.65 to 1.1 for eight in ten. About a quarter of those were measured as diffusivities, which we multiplied by our own heat capacities. For 19 oxide and nitride films the median was 0.8 too, but that range was 0.5 to 1.6, and it predicted the changes between one laboratory's films no better than assuming none. In–Zn and In–Ga–Zn oxides read 0.45 to 0.75, and no oxide of Hf or Zr could be checked. Other temperatures are nearly unchecked, and the cold values can be much lower still, as Si₃N₄'s was at 100 K.", "at_300_k_w_per_m_k": 1.11, "along_x_y_and_z_at_300_k_w_per_m_k": [1.11, 1.04, 1.19], "by_temperature_w_per_m_k": {"100 K": 0.495, "150 K": 0.737, "200 K": 0.906, "250 K": 1.03, "300 K": 1.11, "400 K": 1.23, "500 K": 1.3, "600 K": 1.34}}, "dielectric_response": {"method": "Perturbation theory in r²SCAN+rVV10 by our DFT code, on a shifted 2×2×2 mesh, with the ions' part from the harmonic modes at Γ. One soft mode can dominate that part in a cell.", "known_error": "These weren't themselves checked against measurements. In 356 oxide cells both constants were a median 2% above those of a method in VASP, whose static constant erred by about 25% against measured oxides. That one was 1.6 to 1.8 times too high for five of nine films with much La or Zr, and only 0.4 to 0.6 of the four highest measured constants, those of Nb₂O₅, SrTa₂O₆, LaLuO₃ and a bismuth borate.", "electronic_dielectric_constant": 2.88, "static_dielectric_constant": 7.51, "mean_born_charges_e": {"Mg": 2.06, "N": -2.13, "O": -1.79, "Si": 3.07}}, "run_times": ["r²SCAN+rVV10 relaxation, perturbation theory with a field and Allen–Feldman sums in our DFT code (102 atoms): 393 s on 16 vCPUs (AMD EPYC)."]}